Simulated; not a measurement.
{"formula": "Bi10O12(SeO4)3", "space_group": "C2", "property": "point defect", "of": {"defect": "Dy on Bi's site", "site": ["Bi", "4c", 0.077, 0.4985, 0.5877]}, "method": {"name": "r²SCAN supercell at one k-point, searched from several starting structures in PBEsol, corrected for its size, and set against HSE06's band edges, with the 4f electrons of Dy held in the core, as many as Dy³⁺ has", "program": "VASP 6.6.1, with our DFT code for the band edges and the permittivity, and pydefect 0.10.1 for the correction", "known_error": "This sort of defect wasn't checked systematically, but donors' levels deeper than 0.1 eV were 0.4 eV from measured ones on average, and anion vacancies' 0.6 eV; any level at which the 4f shell of Dy gains or loses an electron is missing, and so is any charge that needs one; formation energies were 0.5 eV off for Schottky and Frenkel pairs, nearly all in halides, and a like calculation of neutral oxygen vacancies was 0.8 eV off."}, "notes": ["The band edges are HSE06's, by our DFT code, 3.9 eV apart. Aligned by the mean electrostatic potential, HSE06's valence-band top lies 0.51 eV below r²SCAN's, and its conduction-band bottom 0.29 eV above r²SCAN's, whose gap is 3.10 eV with the supercell's settings. These values leave out spin–orbit coupling, which narrows the ground state's gap by 0.28 eV. Unless it is said below, a deep level stays put while those edges move, so its depth changes by that edge's shift.", "An electron that might trap itself beside it wasn't sought. This Dy has no valence electron left to give once the defect's charge is 0, so at +2 the further holes are on the host's atoms. Only the nearest neighbours are listed, so longer bonds may be left out.", "The remaining notes are on the crystal's structure and ground state.", "With spin–orbit coupling a gap in r²SCAN is usually too narrow, so it needn't be nearer the real one than the gap without."], "caution": "Some of these results are doubtful; see the notes after them.", "structure": {"cell": {"a": 23.791, "b": 5.706, "c": 8.502, "beta": 97}, "sites": [["Bi", "4c", 0.0347, 0, 0.3156], ["Bi", "4c", 0.077, 0.4985, 0.5877], ["Bi", "4c", 0.1463, 0.4959, 0.2398], ["Bi", "4c", 0.1933, 0.9236, 0.5443], ["Bi", "4c", 0.2412, 0.4961, 0.8152], ["Se", "2a", 0, 0.4875, 0], ["Se", "4c", 0.1304, 0.9728, 0.9177], ["O", "2b", 0, 0.2064, 0.5], ["O", "2b", 0, 0.7231, 0.5], ["O", "4c", 0.0201, 0.3278, 0.8553], ["O", "4c", 0.0526, 0.6543, 0.079], ["O", "4c", 0.0798, 0.9031, 0.7759], ["O", "4c", 0.1007, 0.274, 0.3942], ["O", "4c", 0.1077, 0.7578, 0.4154], ["O", "4c", 0.1127, 0.0972, 0.0794], ["O", "4c", 0.1686, 0.7366, 0.9735], ["O", "4c", 0.1739, 0.1518, 0.8371], ["O", "4c", 0.1771, 0.5726, 0.6336], ["O", "4c", 0.2207, 0.7593, 0.3395], ["O", "4c", 0.2235, 0.2758, 0.3129]], "relaxed_in": "r²SCAN", "starting_structure": "a guess, made by putting other elements into another crystal's structure, and relaxing or resizing it with learned potentials"}, "values": {"stable_charges": null, "transition_levels": null, "formation_energy_with_fermi_level_at_valence_band_top_eV": null, "formation_energy_with_fermi_level_in_mid_gap_eV": null}, "ground_state": {"method": "r²SCAN", "program": "our DFT code", "energy_above_hull_meV_per_atom": 0, "magnetic_order": "none"}, "notes_on_the_results": {"notes": ["Charges from +4 to −2 were calculated, in a supercell of 74 atoms whose images lie 10.2 Å apart. There, at one mean-value k-point, away from Γ, VASP relaxed 24 defect structures with PBEsol, and then, with r²SCAN, the best at each charge that the defect held. A relaxation stops, often at its first step in the second functional, once it is predicted to gain under 4 meV more in the first or 8 meV in the second, and that gain is counted. One that runs out of steps may have up to 50 meV left. The size correction (after Kumagai and Oba) uses a static permittivity of 20 to 44 by axis. Of three sites it is on the one that is lowest at a charge of 0, by 0.16 and 0.61 eV in PBEsol. Its other charges were started only there, and on another site its levels may differ. Of the five sites that Bi has, only three were calculated.", "The defect's levels aren't settled, since at a charge of −2 the whole cell rearranged. Started from the same rearrangement, the perfect supercell gains nothing that matters in PBEsol, so the rearrangement is the defect's own, and reaches too far for this cell.", "The study goes on without counting those runs of the defect, so none of the numbers below is settled. That leaves no calculated state at a charge of −2, though one there may be stable. It may lie far lower, so any formation energy below may be far too high, and any charge beyond those that were calculated is a guess. As the Fermi level rises through the gap, the defect's charge goes from +3 to +2, then 0, then −1. (+3/+2) lies 0.42 eV above the valence-band top and 3.49 eV below the conduction-band bottom. (+2/0) isn't settled: at a charge of +1, its electron might trap itself in so polar a crystal, and no distortion that would trap it was calculated. Whatever that state's energy, the charges +2 and 0 cross 0.50 eV above the valence-band top and 3.41 eV below the conduction-band bottom. The charge of 0 may not be stable at all, since the state at a charge of +1 may lie lower. (0/−1) lies 2.68 eV above the valence-band top and 1.23 eV below the conduction-band bottom. But one of the defect's orbitals is on the border between those that move with their band edge and those that don't, which leaves its level (+3/+2) unsettled.", "At a charge of 0, it has 7 O at 2.25 to 2.63 Å, where Bi had 6 O at 2.21 to 2.80 Å. At a charge of −1, with one unpaired electron and 83% of the atoms' spin on two O and one Se, it has 7 O at 2.25 to 2.64 Å, where Bi had 6 O at 2.21 to 2.80 Å, and 2 O atoms have moved 0.9 Å off their sites. At a charge of +2, it has 8 O at 2.28 to 2.59 Å, where Bi had 5 O at 2.21 to 2.52 Å, and lies 0.4 Å off the site, and one O atom has moved 1.3 Å off its site, and two O have formed a bond of 1.50 Å. At a charge of +3, with one unpaired electron and 55% of the atoms' spin on three O, it has 8 O at 2.29 to 2.64 Å, where Bi had 5 O at 2.21 to 2.52 Å, and lies 0.4 Å off the site, and one O atom has moved 1.4 Å off its site, and two O have formed a bond of 1.43 Å.", "Formation energy, not settled: 0.10 eV with the Fermi level in mid-gap (−1.32 eV at the valence-band top and −1.13 eV at the conduction-band bottom), with chemical potentials, counted from the elements at 0 K, of −8.89 eV for Dy and −2.31 eV for Bi, in equilibrium with solid Bi₁₄O₂₀(SeO₄) (structure by analogy), solid Dy₃BiO₇ (structure by analogy) and solid Bi₂O₂(SeO₃) from the Materials Project. By these energies the crystal can't form from O₂ at 1000 K and 1 bar (−1.10 eV for O), so the growth that needs the least of that gas is taken, whether or not it is the best. Where the energy is below zero, the defect would form until it had moved the Fermi level.", "At a charge of −1 the defect can capture a hole from the valence-band top, which frees 2.68 eV. Its luminescence isn't settled, since with the atoms held the charge of 0 didn't stay on the defect, so these numbers are only for information. The atoms then move, by 6.5 amu^½ Å in mass-weighted distance, and give 1.91 eV to phonons, so the emission peaks at 0.77 eV. Of that relaxation, 0.11 eV is the correction for the cell's size, mostly for the ions' polarisation beyond it. The motion and its forces are only those within the cell. By the forces that set off that motion, the phonons' mean energy is 34 meV, and so the Huang–Rhys factor is 56. That makes the band 0.60 eV wide at half its height in the cold, and 0.79 eV at 300 K. The two states' parabolas cross 0.08 eV up, which is the classical barrier to capture without light. Any error in HSE06's gap passes into these energies.", "At a charge of −2 at least one starting structure didn't settle, or rearranged the whole cell, and is left out. The 4f electrons of Dy are held in the core, so any band edge, level or trapping that they would bring is left out.", "These further numbers aren't settled. A state at a charge of −2 isn't counted, since the whole cell rearranged. A state at a charge of +1 isn't counted, since a carrier might trap itself more deeply. If they are counted, then by r²SCAN's own states, at +3, +2, +1, 0, −1 and −2, (0/−2) lies 1.92 eV above the valence-band top, and the metastable (+2/+1) lies 1.63 eV below the conduction-band bottom. The formation energy in mid-gap is then 0.03 eV, under the conditions of growth that favour the defect most. At a charge of +1 the search for a trapped hole found one that is bound by 0.49 eV, but only 23% of it lies on its leading atom. The distortion that traps the hole costs 0.68 eV, so that its light would peak at 2.74 eV.", "The remaining notes are on the crystal's structure and ground state.", "The ground state's band edges weren't searched for again with spin–orbit coupling, so its gap with that may be too wide.", "Without spin–orbit coupling, a wide gap in r²SCAN of an oxide of Bi is typically within about 10% of the measured edge of absorption."]}, "run_times": {"this_property": ["Our DFT code, r²SCAN single point, 2 runs (37 atoms): 15 s (25 k-points) and 37 s (80 k-points) on 16 vCPUs (AMD EPYC).", "Our DFT code, HSE06 single point with band energies (37 atoms, 15 k-points, bands at 6 k-points): 19 min on 16 vCPUs (Intel Xeon).", "Our DFT code, r²SCAN single point with band energies (37 atoms, 36 k-points, bands at 4 k-points): 30 s on 16 vCPUs (Intel Xeon).", "Our DFT code, r²SCAN DFPT Γ-point phonons, permittivity and Born charges with their ground state (37 atoms, 25 k-points, further k-points of its own for the field's response): 4.6 min on 16 vCPUs (AMD EPYC).", "Our DFT code, r²SCAN DFPT Γ-point phonons with their ground state (37 atoms, 80 k-points): 14 min on 16 vCPUs (AMD EPYC).", "pydefect, finite-size charge corrections, 31 runs: 2 to 9 s each on 4 vCPUs (Intel Xeon), summing to 86 s.", "Its runs, timed or not, include those on the perfect crystal, and any on an element, but not those behind its hull of competing phases."]}}